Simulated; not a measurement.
{"formula": "K2Na2HgAs2", "space_group": "R-3m", "property": "spin–orbit splittings at the band edges", "method": {"name": "r²SCAN with spin–orbit coupling", "program": "dft", "known_error": "In our tests on 11 semiconductors with no atom heavier than tellurium, r²SCAN's split-off energies were typically 5% under the measured ones (in Carrier and Wei, arXiv:cond-mat/0403409), while its gaps are usually too narrow, and its spin splittings have had only one test against measurement (Sakano et al., arXiv:1205.3005)."}, "notes": ["The bands, and so the gap, were made self-consistent with spin–orbit coupling, with no atom moved.", "The crystal has an inversion, which with time reversal keeps every level twofold, so no band's spins are split.", "The remaining notes are on the crystal's structure and ground state.", "Without spin–orbit coupling, a narrow gap in r²SCAN+rVV10 of a compound of Sb, Te, Hg or Tl can be too wide as well as too narrow."], "values": {"r²SCAN_gap_without_the_coupling_eV": 1.09, "r²SCAN_gap_with_the_coupling_eV": 1.0, "valence_top_at": "Γ", "conduction_bottom_at": "Γ", "valence_spin_splitting_meV": 0, "valence_spin_splitting_coefficient_α_eV_Å": 0, "conduction_spin_splitting_meV": 0, "conduction_spin_splitting_coefficient_α_eV_Å": 0}, "structure": {"cell": {"a": 5.29, "c": 28.356}, "sites": [["K", "6c", 0, 0, 0.2053], ["Na", "6c", 0, 0, 0.3926], ["Hg", "3a", 0, 0, 0], ["As", "6c", 0, 0, 0.0871]], "relaxed_in": "r²SCAN+rVV10", "starting_structure": "a calculated one from the Open Quantum Materials Database"}, "ground_state": {"method": "r²SCAN+rVV10", "program": "dft", "energy_above_hull_meV_per_atom": 28, "magnetic_order": "none"}, "notes_on_the_results": {"notes": ["Without the coupling, neither edge is a threefold level that lies clear of the other bands, so no split-off energy is given."]}, "run_times": {"this_property": ["r²SCAN single point, 2 runs (7 atoms): 5 s (49 k-points) and 11 s (196 k-points) on 4 vCPUs (Intel Xeon).", "r²SCAN single point with band energies, 2 runs (7 atoms, 49 k-points): 5 s (bands at 3 k-points) and 7 s (bands at 35 k-points) on 4 vCPUs (Intel Xeon).", "r²SCAN+SOC single point with band energies (7 atoms, 49 k-points, with a search for the band edges over many further k-points): 15 s on 16 vCPUs (Intel Xeon).", "Together these used 5.9 vCPU-minutes."]}}